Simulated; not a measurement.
{"formula": "Co2NiZnC", "space_group": "P4/mmm", "property": "magnetic ordering temperature, exchange couplings and magnons", "method": {"name": "r²SCAN linear response, with a classical Monte Carlo", "program": "The DFT code and UppASD 6.0.2"}, "notes": ["The spins are turned slightly, with all the electrons free to relax, and the energy is mapped on E = −Σ J e·e over pairs of unit vectors, so a positive J favours parallel spins.", "The model leaves out anisotropy, which can hold a collinear order against a small gain.", "The Curie–Weiss temperature is much rougher than an ordering temperature, and can have the wrong sign where couplings compete.", "A coupling's neighbours are the number of such pairs that an atom of its first site has, on average.", "The remaining notes are on the crystal's structure and ground state.", "r²SCAN puts the magnetic metals Cr, Fe and Co too low in energy beside many of their compounds, so one that has been made can seem unstable, most of all where that element is among its competing phases.", "r²SCAN can give a metal moments that are too large, or that the real one lacks, and can choose the wrong order."], "caution": "Some of these results are doubtful; see the notes after them.", "values": {"neel_temperature_K": null, "mean_field_temperature_K": null, "curie_weiss_temperature_K": 937, "model_keeps_the_order": false, "magnon_bandwidth_meV": null, "mean_spins_with_what_they_induce_μB": {"Co": 1.56}, "chief_couplings": [{"pair": "Co–Co", "distance_Å": 2.65, "neighbours": 4, "spins": "opposed", "J_meV": 14.9}, {"pair": "Co–Co", "distance_Å": 3.74, "neighbours": 4, "spins": "parallel", "J_meV": 22.5}, {"pair": "Co–Co", "distance_Å": 3.74, "neighbours": 2, "spins": "parallel", "J_meV": 14.2}, {"pair": "Co–Co", "distance_Å": 4.58, "neighbours": 8, "spins": "opposed", "J_meV": -6.1}, {"pair": "Co–Co", "distance_Å": 5.29, "neighbours": 4, "spins": "parallel", "J_meV": 15.5}, {"pair": "Co–Co", "distance_Å": 5.29, "neighbours": 4, "spins": "parallel", "J_meV": -3.3}, {"pair": "Co–Co", "distance_Å": 5.29, "neighbours": 4, "spins": "parallel", "J_meV": 1.1}, {"pair": "Co–Co", "distance_Å": 5.92, "neighbours": 8, "spins": "opposed", "J_meV": 5.1}, {"pair": "Co–Co", "distance_Å": 6.48, "neighbours": 8, "spins": "parallel", "J_meV": -1.5}, {"pair": "Co–Co", "distance_Å": 7.48, "neighbours": 2, "spins": "parallel", "J_meV": 3.8}, {"pair": "Co–Co", "distance_Å": 7.48, "neighbours": 2, "spins": "parallel", "J_meV": 2.7}, {"pair": "Co–Co", "distance_Å": 7.48, "neighbours": 2, "spins": "parallel", "J_meV": 0.1}]}, "structure": {"cell": {"a": 3.743, "c": 3.739}, "sites": [["Co", "2e", 0, 0.5, 0.5], ["Ni", "1a", 0, 0, 0], ["Zn", "1c", 0.5, 0.5, 0], ["C", "1b", 0, 0, 0.5]], "relaxed_in": "r²SCAN", "starting_structure": "a calculated one from the Alexandria database"}, "ground_state": {"method": "r²SCAN", "program": "dft", "energy_above_hull_meV_per_atom": 136, "magnetic_order": "antiferromagnetic"}, "notes_on_the_results": {"notes": ["With all its spins parallel, the crystal lies 30 meV per spin above this order in r²SCAN, which is far more than in the model. So its spins don't follow the model, and none of these values can be relied on.", "In this calculation it is a metal.", "All of one atom's couplings add up to: Co +127 meV. In such a sum each counts as positive where it favours this order. The model fades them out between 12 and 24 Å, and each sum is of the faded ones, though the chief couplings are given whole. In the model, parallel spins lie 57 meV per spin below this order, with the structure held.", "Cooled in UppASD, the model ends in another collinear order, 57 meV per spin below this order. That gain is 47.4% of the cooled state's energy. In that state the Co–Co pairs at 2.65 Å that are opposed in this order have a mean cosine of +1.00, and the Co–Co pairs at 4.58 Å that are opposed in this order have a mean cosine of +1.00.", "In a classical Monte Carlo (UppASD) the cooled state orders at 804 K, against 937 K in mean field. Since that state isn't the collinear order that was calculated, neither of its temperatures is given as a value. Couplings from small turns may not hold so far from the calculated order, so they suggest only that turning some spins would lower it.", "The response is on a k-mesh of 2,197 points, with a smearing of 0.1 eV.", "A metal's distant couplings converge slowly. In our test on 142 metals of up to 16 atoms, by the force theorem, a k-mesh 1.5 times as fine, with the couplings faded out by 36 Å, changed the mean-field temperature by a median 1%. It changed those stiffnesses and magnon speeds that we would give as values by a median 3%, and one in ten by over 14%, and it reversed the order's stability against small turns in 9 of the metals."]}, "run_times": {"this_property": ["r²SCAN single point (5 atoms, 250 k-points, spin-polarised, light settings): 7 s on 4 vCPUs (Intel Xeon).", "r²SCAN single point with exchange couplings (5 atoms, 13×13×13 k-mesh, spin-polarised): 11 min on 4 vCPUs (Intel Xeon).", "UppASD, classical Heisenberg Monte Carlo temperature scan with the model's ground state (2 spins and 2,232 couplings per cell, supercells of some thousands of spins): 8.9 min on 4 vCPUs (Intel Xeon).", "Together these used 79 vCPU-minutes."]}}